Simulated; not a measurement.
{"formula": "Na2HgOBr2", "space_group": "Cmcm", "property": "relaxed structure and formation energy", "method": {"name": "r²SCAN+rVV10", "program": "dft"}, "notes": ["A learned potential took the relaxation's first steps, and DFT finished it. No distortion of lower symmetry was looked for, except any that an order of spins or orbitals brings, so the crystal may be unstable against one.", "The values with spin–orbit coupling rest on a further run, with no atom moved. All the others leave it out.", "The hull is built from a list of measured and predicted phases of these elements, in the same method. Most of those were relaxed by a learned potential and then loosely by DFT, which in a few left the potential's cell as it was.", "Our list of phases has no other structure of this formula, so none was compared.", "The gap in r²SCAN+rVV10 is typically 20 to 30% too narrow, by our tests.", "With spin–orbit coupling a gap in r²SCAN+rVV10 is usually too narrow, so it needn't be nearer the real one than the gap without."], "structure": {"cell": {"a": 13.697, "b": 7.239, "c": 6.237}, "sites": [["Na", "8g", 0.1475, 0.326, 0.25], ["Hg", "4a", 0, 0, 0], ["O", "4c", 0, 0.1771, 0.25], ["Br", "8g", 0.1523, 0.7176, 0.25]], "relaxed_in": "r²SCAN+rVV10", "before_relaxation": {"source": "a calculated one from the Alexandria database", "space_group": "Cmcm", "cell": {"a": 14.037, "b": 7.339, "c": 6.427}, "sites": [["Na", "8g", 0.1478, 0.3259, 0.25], ["Hg", "4a", 0, 0, 0], ["O", "4c", 0, 0.1762, 0.25], ["Br", "8g", 0.153, 0.7191, 0.25]]}}, "values": {"formation_energy_eV_per_atom": -1.3, "energy_above_hull_meV_per_atom": 60, "cohesive_energy_eV_per_atom": 2.77, "band_gap_eV": 3.18, "gap_is_direct": false, "least_direct_gap_eV": 3.28, "density_g_per_cm3": 4.54, "volume_Å3_per_atom": 25.77, "magnetic_order": "none", "formation_energy_with_spin_orbit_eV_per_atom": -1.3, "band_gap_with_spin_orbit_eV": 3.06, "least_direct_gap_with_spin_orbit_eV": 3.22, "dimensions_of_bonding": 3, "is_polar": false, "nearest_neighbours_Å": {"Hg–O": 2.02, "Na–O": 2.29, "Na–Br": 2.84}, "neighbours": {"Na": "1 O at 2.29 Å and 4 Br (1 at 2.84, 1 at 2.85 and 2 at 3.14 Å)", "Hg": "2 O at 2.02 Å (180° apart), 2 Hg at 3.12 Å and 4 Br at 3.31 Å", "O": "2 Hg at 2.02 Å (101° apart) and 2 Na at 2.29 Å", "Br": "4 Na (1 at 2.84, 1 at 2.85 and 2 at 3.14 Å) and 2 Hg at 3.31 Å"}, "shortest_distances_of_other_pairs_Å": {"Na–Hg": 3.48}, "lowest_mixture_of_other_formulas": [{"formula": "NaBr", "space_group": "Fm-3m", "share_of_atoms": 0.5, "formation_energy_eV_per_atom": -1.8, "structure_is_from": "the Materials Project"}, {"formula": "NaHg2O2Br", "space_group": "P6_222", "share_of_atoms": 0.5, "formation_energy_eV_per_atom": -0.921, "structure_is_from": "OQMD"}], "energy_above_that_mixture_meV_per_atom": 60}, "notes_on_the_results": {"notes": ["Through its 1 O and 4 Br, Na shares edges with 4 Na and 2 Hg, and corners with 5 Na (Na–O/Br–Na 107 to 168°) and 6 Hg. Through its 2 O and 4 Br, Hg shares faces with 2 Hg, edges with 4 Na, and corners with 12 Na.", "The formation energy is relative to bcc Na, solid Hg, O₂ molecules and solid Br₂.", "No moments survive from a start with parallel spins.", "The band gap is indirect, from a point near k = (0, 0.2, 0.2) to Γ. At their nearest, the two edges' k-points lie 0.27 Å⁻¹ apart. The least direct gap lies at Γ. Here k is in the reciprocal axes of the conventional cell."], "on_the_method": {"known_error": "On compounds with a large volume per atom in our tests, it missed measured formation enthalpies by 0.06 eV per atom and volumes by 1.7% on average. Its competing phases and elements may have used any of our builds. Put on one zero, their energies agreed within 0.13 meV per atom in nine of ten, but about one magnetic run in fifty ended in another state."}}, "run_times": {"relaxation_and_ground_state": ["The learned potential PET-MAD, first guess at the structure, which DFT may not use (12 atoms): 20 s on 4 vCPUs (AMD EPYC).", "r²SCAN+rVV10 single point, 3 runs (12 atoms): from 12 s (24 k-points) to 26 s (120 k-points) on 4 vCPUs (Intel Xeon), summing to 57 s.", "r²SCAN+rVV10 relaxation (12 atoms, 36 k-points, 5 steps): 9 s on 16 vCPUs (Intel Xeon).", "r²SCAN+rVV10 single point with band energies (12 atoms, 36 k-points, bands at 63 k-points): 11 s on 16 vCPUs (Intel Xeon).", "r²SCAN+rVV10 single point with band energies (12 atoms, 36 k-points, bands at 34 k-points): 16 s on 4 vCPUs (Intel Xeon).", "r²SCAN+rVV10+SOC single point with band energies, 2 runs (12 atoms, 24 k-points): 11 s (bands at 12 k-points) and 15 s (with a search for the band edges over many further k-points) on 16 vCPUs (Intel Xeon).", "Together these used 18 vCPU-minutes."]}}